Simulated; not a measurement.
{"formula": "FrLiMnSe2", "space_group": "I-4m2", "property": "relaxed structure and formation energy", "method": {"name": "r²SCAN+rVV10", "program": "dft", "known_error": "On compounds with a large volume per atom in our tests, it missed measured formation enthalpies by 0.06 eV per atom and volumes by 1.7% on average."}, "notes": ["DFT took every step of the relaxation. No distortion of lower symmetry was looked for, except any that an order of spins or orbitals brings, so the crystal may be unstable against one.", "The values with spin–orbit coupling rest on a further run, with no atom moved and the spins started along c. All the others leave it out.", "The hull is built from a list of measured and predicted phases of these elements, in the same method. Most of those were relaxed by a learned potential and then loosely by DFT, which in a few left the potential's cell as it was.", "Our list of phases has no other structure of this formula, so none was compared.", "Nearly all the compounds of Fr from which the hull is built are copies of like elements' compounds, so a missing competing phase is likelier than usual.", "Francium has no stable isotope, so this crystal is radioactive.", "Its gap is called direct or indirect in the zone of the magnetic cell, which is twice as large as the crystal's primitive cell and folds its bands.", "Without a U, the gap in r²SCAN+rVV10 of a compound with moments on an open d shell can be several times too narrow.", "r²SCAN+rVV10 can choose the wrong magnetic order, or give one to a crystal that really has none."], "values": {"formation_energy_eV_per_atom": -1.317, "energy_above_hull_meV_per_atom": 0, "band_gap_eV": 2.34, "gap_is_direct": false, "least_direct_gap_eV": 2.55, "density_g_per_cm3": 5.44, "volume_Å3_per_atom": 27.02, "magnetic_order": "antiferromagnetic", "kind_of_order_is_decided_in_this_method": true, "net_moment_μB_per_formula_unit": 0.0, "formation_energy_with_spin_orbit_eV_per_atom": -1.318, "band_gap_with_spin_orbit_eV": 2.31, "dimensions_of_bonding": 3, "is_polar": false, "nearest_neighbours_Å": {"Li–Se": 2.55, "Mn–Se": 2.55, "Fr–Se": 3.8}, "neighbours": {"Fr": "8 Se at 3.80 Å [FrSe₈ cube]", "Li": "4 Se at 2.55 Å and 4 Mn at 3.03 Å [LiSe₄ tetrahedron, angles 107 to 115°]", "Mn": "4 Se at 2.55 Å and 4 Li at 3.03 Å [MnSe₄ tetrahedron, angles 107 to 115°]", "Se": "2 Li at 2.55 Å, 2 Mn at 2.55 Å and 4 Fr at 3.80 Å"}, "lowest_mixture_of_other_formulas": [{"formula": "Fr2Mn3Se4", "space_group": "Ibam", "share_of_atoms": 0.45, "formation_energy_eV_per_atom": -1.201, "structure_is_by_analogy": true}, {"formula": "Li2Se", "space_group": "Fm-3m", "share_of_atoms": 0.3, "formation_energy_eV_per_atom": -1.42, "structure_is_from": "the Materials Project"}, {"formula": "Fr2MnSe2", "space_group": "Ibam", "share_of_atoms": 0.25, "formation_energy_eV_per_atom": -1.257, "structure_is_by_analogy": true}], "energy_above_that_mixture_meV_per_atom": -37}, "structure": {"cell": {"a": 4.291, "c": 14.673}, "sites": [["Fr", "2a", 0, 0, 0], ["Li", "2c", 0, 0.5, 0.25], ["Mn", "2d", 0, 0.5, 0.75], ["Se", "4e", 0, 0, 0.344]], "relaxed_in": "r²SCAN+rVV10", "before_relaxation": {"source": "a guess, made by putting other elements into another crystal's structure, with its cell estimated from like compounds, by learned potentials and a fit to DFT's volumes", "space_group": "I-4m2", "cell": {"a": 4.352, "c": 14.793}, "sites": [["Fr", "2a", 0, 0, 0], ["Li", "2c", 0, 0.5, 0.25], ["Mn", "2d", 0, 0.5, 0.75], ["Se", "4e", 0, 0, 0.3454]]}}, "notes_on_the_results": {"notes": ["Through its 4 Se, Li shares edges with 4 Mn, and corners with 4 Li (Li–Se–Li 115°). Through its 4 Se, Mn shares edges with 4 Li, and corners with 4 Mn (Mn–Se–Mn 115°). That count leaves out Fr.", "The formation energy is relative to bcc Fr (a calculated form, as the solid has never been made), bcc Li, antiferromagnetic δ-Mn (lower in r²SCAN+rVV10 than its usual form) and trigonal Se.", "The relaxed crystal is itself among the listed phases, one built by analogy with a form of CsLiMnSe₂."]}, "run_times": {"relaxation_and_ground_state": ["r²SCAN+rVV10 single point, 7 runs (spin-polarised): from 10 s (5 atoms, 72 k-points, light settings) to 44 s (5 atoms, 64 k-points) on 4 vCPUs, summing to 2.5 min.", "r²SCAN+rVV10 single point (10 atoms, 144 k-points, spin-polarised): 41 s on 16 vCPUs (Intel Xeon).", "r²SCAN+rVV10 relaxation (5 atoms, 64 k-points, spin-polarised, 4 steps): 51 s on 4 vCPUs (AMD EPYC).", "r²SCAN+rVV10 relaxation (10 atoms, 36 k-points, spin-polarised, 4 steps): 53 s on 16 vCPUs (Intel Xeon).", "r²SCAN+rVV10 single point with band energies, 2 runs (10 atoms, 144 k-points, spin-polarised): 34 s (bands at 15 k-points) and 56 s (bands at 64 k-points) on 16 vCPUs (Intel Xeon).", "r²SCAN+rVV10 single point with band energies (10 atoms, 24 k-points, bands at 11 k-points, spin-polarised): 60 s on 4 vCPUs (Intel Xeon).", "r²SCAN+rVV10+SOC single point with band energies (10 atoms, 24 k-points, bands at 11 k-points): 66 s on 16 vCPUs (Intel Xeon).", "Together these used 84 vCPU-minutes."]}}